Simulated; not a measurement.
{"formula": "HfRuSb", "space_group": "F-43m", "property": "Bader charges", "method": {"name": "r²SCAN, with Bader's analysis of the density", "program": "our DFT code", "known_error": "In our tests on over 100 crystals, our DFT code's and VASP's mean charges of an element differed by 0.01 e in the median, and by about 0.3 e at most, in perchlorates, where our DFT code's match a calculation with all the electrons."}, "notes": ["A Bader charge is not an oxidation state: in a salt it's usually smaller, and in an alloy it also counts how the atoms share the space.", "Our own script averages the atoms' charges, and gives any maximum of the density on a bond between two like atoms of a non-metal or metalloid to those atoms.", "Electrons between the atoms, as in an electride, count as an atom's unless the density has a maximum there.", "The values leave out spin–orbit coupling."], "structure": {"cell": {"a": 6.283}, "sites": [["Hf", "4a", 0, 0, 0], ["Ru", "4c", 0.25, 0.25, 0.25], ["Sb", "4b", 0.5, 0.5, 0.5]], "relaxed_in": "r²SCAN", "starting_structure": "a calculated one from the Materials Project"}, "values": {"mean_charges_e": {"Hf": 1.63, "Ru": -1.32, "Sb": -0.3}, "mean_basin_volumes_Å3": {"Hf": 15.0, "Ru": 22.0, "Sb": 25.0}}, "ground_state": {"method": "r²SCAN", "program": "our DFT code", "energy_above_hull_meV_per_atom": 58, "magnetic_order": "none"}, "run_times": {"this_property": ["Our DFT code, r²SCAN single point with Bader charges (3 atoms, 15×15×15 k-mesh): 13 s on 4 vCPUs (AMD EPYC)."]}}